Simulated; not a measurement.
{"formula": "C16H14FeN5O3S", "space_group": "P-1", "property": "orbital make-up of the electronic states", "method": {"name": "r²SCAN+rVV10, with Löwdin's projections of the states", "program": "our DFT code", "known_error": "In our tests on 61 crystals, our DFT code and VASP agreed within 0.05 eV on a centre and 1 point on a share nine times in ten, but another choice of orbitals often changes a share by 10 to 60% of itself, and typically moves a centre by 0.1 eV, or by 0.3 for an early metal's d and 0.7 for a metal's p."}, "notes": ["Our DFT code projects the states on free atoms' orbitals, made orthogonal by Löwdin's method, and our own script averages over energy, so counts and shares are approximate.", "A shell's centre is the mean energy of the middle 80% of its filled states, over all its element's atoms, and its marks are the means around their 10% and 90% points. Its count includes its share of the bonds, so a formally empty shell has one too.", "Energies are from the valence-band top, and states are counted down to −12 eV. A shell may have gaps between its marks, so its centre is a mean and needn't be a level. Weight in a distant band can pull a mark far out, and the centre too.", "The shares of the highest filled and the lowest empty state are means over any states that are degenerate with them. Those within 0.3 eV can differ, since a flatter band nearby can outweigh that state.", "The rest of the states lies in shells that aren't named, such as most elements' outer s, or in no orbital, as between the atoms. Most metals' empty p shells aren't projected on, so their neighbours' counts and shares take in part of that weight.", "The remaining notes are on the crystal's structure and ground state.", "Without a U, the gap in r²SCAN+rVV10 of a compound with moments on an open d shell can be several times too narrow.", "r²SCAN+rVV10 can choose the wrong magnetic order, or give one to a crystal that really has none."], "caution": "Some of these results are doubtful; see the notes after them.", "structure": {"cell": {"a": 8.081, "b": 10.601, "c": 10.795, "alpha": 66.33, "beta": 79.89, "gamma": 89.94}, "sites": [["Fe", "2i", 0.225, 0.2654, 0.4264], ["C", "2i", -0.0102, 0.2059, 0.8181], ["C", "2i", 0.0085, 0.4215, 0.8421], ["C", "2i", 0.0606, 0.6613, 0.2111], ["C", "2i", 0.1104, 0.1573, 0.8994], ["C", "2i", 0.1302, 0.3734, 0.9225], ["C", "2i", 0.1828, 0.2406, 0.9512], ["C", "2i", 0.1971, 0.8477, 0.8209], ["C", "2i", 0.191, 0.7822, 0.733], ["C", "2i", 0.3173, 0.1822, 0.0316], ["C", "2i", 0.3303, 0.8321, 0.8905], ["C", "2i", 0.3176, 0.6988, 0.7154], ["C", "2i", 0.4128, 0.3297, 0.6161], ["C", "2i", 0.4441, 0.1214, 0.6299], ["C", "2i", 0.4589, 0.7504, 0.8711], ["C", "2i", 0.4524, 0.6811, 0.7843], ["C", "2i", 0.4885, 0.7306, 0.2886], ["O", "2i", 0.093, 0.6391, 0.5135], ["O", "2i", 0.163, 0.025, 0.3818], ["O", "2i", 0.3465, 0.0593, 0.0674], ["N", "2i", 0.047, 0.334, 0.4661], ["N", "2i", 0.2033, 0.1194, 0.4034], ["N", "2i", 0.3708, 0.2357, 0.5661], ["N", "2i", 0.4059, 0.2731, 0.0591], ["N", "2i", 0.4705, 0.8618, 0.2815], ["H", "2i", 0.0317, 0.4754, 0.1799], ["H", "2i", 0.0646, 0.8594, 0.2226], ["H", "2i", 0.0971, 0.9116, 0.8352], ["H", "2i", 0.0877, 0.7957, 0.678], ["H", "2i", 0.1527, 0.6215, 0.2764], ["H", "2i", 0.1531, 0.0549, 0.923], ["H", "2i", 0.1817, 0.4421, 0.9607], ["H", "2i", 0.3358, 0.8833, 0.9589], ["H", "2i", 0.3135, 0.6468, 0.6477], ["H", "2i", 0.356, 0.364, 0.0471], ["H", "2i", 0.3672, 0.4313, 0.5821], ["H", "2i", 0.4351, 0.0273, 0.6149], ["H", "2i", 0.4169, 0.939, 0.2098], ["H", "2i", 0.4343, 0.6923, 0.225], ["S", "2i", 0.3872, 0.4265, 0.2358]], "relaxed_in": "r²SCAN+rVV10", "starting_structure": "a measured one from the Crystallography Open Database"}, "values": {"filled_shells": {"Fe 3d": {"electrons_per_atom": 6.3, "centre_eV": -2.12, "lower_mark_eV": -6.0, "upper_mark_eV": -0.5}, "C 2p": {"electrons_per_atom": 2.8, "centre_eV": -5.1, "lower_mark_eV": -9.9, "upper_mark_eV": -1.2}, "O 2p": {"electrons_per_atom": 4.2, "centre_eV": -5.14, "lower_mark_eV": -8.0, "upper_mark_eV": -1.0}, "N 2p": {"electrons_per_atom": 3.4, "centre_eV": -6.03, "lower_mark_eV": -10.2, "upper_mark_eV": -1.3}, "H 1s": {"electrons_per_atom": 0.7, "centre_eV": -6.59, "lower_mark_eV": -10.4, "upper_mark_eV": -3.6}, "S 3p": {"electrons_per_atom": 4.4, "centre_eV": -2.05, "lower_mark_eV": -5.3, "upper_mark_eV": -0.1}}, "shares_within_0.3_eV_of_the_valence_band_top_percent": {"S 3p": 35, "C 2p": 19, "N 2p": 15, "Fe 3d": 14, "O 2p": 12, "the rest": 5}, "shares_within_0.3_eV_of_the_conduction_band_bottom_percent": {"Fe 3d": 42, "N 2p": 26, "O 2p": 15, "S 3p": 6, "C 2p": 5, "the rest": 5}, "shares_of_the_highest_filled_state_percent": {"C 2p": 27, "S 3p": 23, "N 2p": 18, "O 2p": 15, "Fe 3d": 12, "the rest": 4}, "shares_of_the_lowest_empty_state_percent": {"Fe 3d": 65, "S 3p": 9, "N 2p": 9, "C 2p": 8, "O 2p": 4, "the rest": 6}}, "ground_state": {"method": "r²SCAN+rVV10", "program": "our DFT code", "energy_above_hull_meV_per_atom": 296, "magnetic_order": "antiferromagnetic"}, "notes_on_the_results": {"notes": ["What a shell has below the lowest energy that is counted, as in the 2s bands of N, O and F, is left out, so its count can be short. That limit may run through a band here, so the marks and centres of N 2p and H 1s may depend on it.", "The remaining notes are on the crystal's structure and ground state.", "Its volume ends 8% smaller than in the measured structure from which it began. The calculation leaves out thermal and zero-point expansion."]}, "run_times": {"this_property": ["Our DFT code, r²SCAN+rVV10 single point with density of states (80 atoms, 36 k-points, 252-point k-mesh for the density of states, spin-polarised): 30 min on 16 vCPUs (Intel Xeon)."]}}